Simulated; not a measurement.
{"molecule": "Ta(NtBu)(NEtMe)", "what": "How (tert-butylimido)(ethylmethylamido)tantalum ionises, takes up an electron and breaks into ions, in the gas", "formula": "C7H17N2Ta", "ligands": {"NtBu": "tert-butylimido", "NEtMe": "ethylmethylamido"}, "about": "Each species is calculated as one molecule in vacuum, in its lowest form found. Molecules are chosen to fill series, and some have never been made.", "series": ["The ions of Ta(NtBu)X, in the gas", "The ions of Ta(NtBu)(NEtMe)ₙ, in the gas", "Ions by the loss of NtBu from Ta(NtBu)X, in the gas", "Ions by the loss of NtBu from Ta(NtBu)(NEtMe)ₙ, in the gas", "Ions by the loss of X from Ta(NtBu)X, in the gas", "Ions by the loss of NEtMe from Ta(NtBu)(NEtMe)ₙ, in the gas"], "method": {"program": "PySCF 2.15.1, with density fitting. Our own code converges most of its orbitals, by direct minimisation, moves the atoms, and does some of its sums in a faster order.", "structures": "Relaxed in ωB97X-D3(BJ) and def2-TZVP (def2-SVP on C and H past 12 atoms), with core potentials beyond Kr, and with diffuse s and p functions for an anion. Differences of its forces gave the harmonic vibrations. Hirshfeld's charges and spins rest on spherical, spin-restricted Hartree–Fock atoms in their ground configurations, with fractional fillings.", "search": "A neutral's shapes, conformers and spins were searched with the learned potential OrbMol-v2, and then with DFT. Each ion was relaxed in its likely spins, first in def2-SVP, from the neutral's structure, from forms that the potential proposed and, with up to 8 atoms, from stretched and bent ones. It's the lowest form that any start reached, even if its bonds changed. Other isomers weren't searched for, and may lie lower.", "energies": "Differences of single points on those structures, with all electrons and scalar relativity (X2C), in x2c-TZVPPall with diffuse s, p and d functions (on H, x2c-TZVPall with a diffuse s). Each electronic state is the lowest found in ωB97X-D3(BJ), and the other methods start from it. Open shells are unrestricted, and so is a singlet where that was found to lower it. The main method is ωB97M-V, whose VV10 term is added after convergence, and B2GP-PLYP is a double hybrid. Each species has the spin that is lowest in ωB97M-V, unless all three other functionals put another lower. PBE0, and r²SCAN more so, tend to spread a hole or an extra electron too widely, which makes such ions too stable. An anion counts only if it holds its electron, in ωB97M-V and at its own structure, since the energy of one that doesn't depends on the basis.", "shared_terms": "Every method's value includes the same spin–orbit shift, from two-component X2C with Boettger's screening, in a split-valence basis, with 30% exact and 70% non-collinear Slater exchange, whose spin part is scaled where a transition metal's spin would otherwise change. In tests that scaling itself lowered a state by up to 0.14 eV (2% of an ionisation energy), and which states had it isn't recorded. The shift can also miss much of a degenerate level's lowering, which matters most in small radicals of heavy metals. Adiabatic values and thresholds are for 0 K, with the same unscaled zero-point energies. Vertical ones have none. An affinity is positive where the anion lies below the neutral.", "neutrals_whose_search_was_refined_in_PBE0-D3(BJ)_in_dft": ["Ta(NtBu)(NEtMe)", "NEtMe"]}, "checks_against_measurements": ["On 24 measured vertical ionisation energies of transition metals' compounds (d⁰ and d¹⁰ halides and oxides, metallocenes and two carbonyls), ωB97M-V is off by a mean of 0.22 eV (2.3%), which passes the limit of 5% that was set beforehand, as do its trends. It had no case like this one, so this counts as unchecked.", "On 23 measured adiabatic ionisation energies of transition metals' compounds (small oxides, carbonyls, Cp compounds and three monofluorides), ωB97M-V is off by a mean of 0.22 eV (2.9%), which passes the limit of 5% that was set beforehand, as do its trends. It had no case like this one, so this counts as unchecked.", "On 36 measured adiabatic electron affinities of transition metals' compounds (mostly oxides and carbonyls, with only two halides), ωB97M-V is off by a mean of 0.20 eV (9.8%), which passes the limit of 12% that was set beforehand, as do its trends. It had no case like this one, so this counts as unchecked.", "On 14 measured vertical detachment energies (two thirds of them of metal halides' closed-shell anions), ωB97M-V is off by a mean of 0.13 eV (2.7%), but that is too few to judge. It gave no value for 1 more. Its mean signed error is -2.0%, and its largest is 0.22 eV. Its differences between related molecules are 17% off, and 5 of the 5 that are clearly not zero have the right sign. The other methods' mean errors are PBE0-D3(BJ) 11.1% on 14, r²SCAN-D4 15.0% on 14, B2GP-PLYP-D3(BJ) 5.4% on 14, CCSD(T) 1.2% on 14.", "On 16 measured thresholds of dissociative ionisation (of halomethanes, three hydrides and three carbonyls), ωB97M-V is off by a mean of 0.25 eV (2.1%), which passes the limit of 3% that was set beforehand, as do its trends. It had no case like this one, so this counts as unchecked.", "Vertical affinities and the other thresholds have no check of their own."], "check_of_the_search": "120 of these molecules, of up to 25 atoms, were drawn at random and calculated again from other starts, with twice the search. Of 63 main-group ones, 59 kept their ionisation energies and adiabatic affinity within 0.05 eV (about 0.5% of an ionisation energy), and in 1 a value changed by over 0.2 eV or only one search found the ion. Of 57 with a transition metal, 54 kept their ionisation energies and adiabatic affinity within 0.05 eV (about 0.5% of an ionisation energy), and in none a value changed by over 0.2 eV or only one search found the ion.", "check_in_a_second_code": "Psi4 1.11 repeated ωB97M-V's single points for 56 small molecules drawn at random, from its own first guess and with no search for the electronic state. Of 99 adiabatic ionisation energies and affinities, 88 agree within 0.02 eV (about 0.2% of an ionisation energy, or 1% of an affinity), and 9 differ by over 0.1 eV. In 8 of those Psi4's total energies are the higher, as they would be if it stopped in a higher state. The median difference is 0.3 meV. ", "doubts": ["Some of these results are doubtful; see the notes after them."], "ionisation": {"vertical_ionisation_energy": {"eV": {"ωB97M-V": 6.17, "PBE0-D3(BJ)": 5.92, "r²SCAN-D4": 5.84, "B2GP-PLYP-D3(BJ)": 5.97}, "agreement": "They agree on its sign, and span 0.33 eV (5% of ωB97M-V's).", "of_which_eV": {"spin–orbit": 0.08}}, "adiabatic_ionisation_energy": {"the_ion_is": "rearranged", "eV": {"ωB97M-V": 5.86, "PBE0-D3(BJ)": 5.62, "r²SCAN-D4": 5.55, "B2GP-PLYP-D3(BJ)": 5.7}, "agreement": "They agree on its sign, and span 0.31 eV (5% of ωB97M-V's).", "of_which_eV": {"zero-point": 0.04, "spin–orbit": 0.07}}, "the_ion's_relaxation_from_the_neutral's_structure_in_ωB97M-V_eV": -0.33, "the_orbital_that_is_emptied_in_ωB97M-V": {"percent_on": {"Ta 6s": 57, "Ta 5d": 32, "beyond the free atoms' filled and partly filled shells": 6}, "rms_radius_Å": 1.8, "without_that_electron_it_is_a": "doublet"}, "notes": ["Ta(NtBu)(NEtMe)⁺ has 1 new Ta–C contact at a bonding distance (2.64 Å).", "A spectrum is unlikely to show the adiabatic value, since that form is so unlike the neutral, and a barrier may lie between them.", "In the search's def2-SVP, the lowest form with the neutral's bonds is a doublet 0.2 eV higher, which may not be a minimum."]}, "attachment": {"vertical_electron_affinity": {"eV": {"ωB97M-V": 0.36, "PBE0-D3(BJ)": 0.38, "r²SCAN-D4": 0.44, "B2GP-PLYP-D3(BJ)": 0.25}, "agreement": "They agree on its sign, and span 0.19 eV (53% of ωB97M-V's).", "of_which_eV": {"spin–orbit": 0.09}}, "adiabatic_electron_affinity": {"eV": {"ωB97M-V": 0.7, "PBE0-D3(BJ)": 0.6, "r²SCAN-D4": 0.64, "B2GP-PLYP-D3(BJ)": 0.5}, "agreement": "They agree on its sign, and span 0.20 eV (29% of ωB97M-V's).", "of_which_eV": {"zero-point": 0.07, "spin–orbit": 0.06}}, "anion's_vertical_detachment_energy": {"eV": {"ωB97M-V": 1.09, "PBE0-D3(BJ)": 1.01, "r²SCAN-D4": 1.02, "B2GP-PLYP-D3(BJ)": 1.05}, "agreement": "They agree on its sign, and span 0.08 eV (7% of ωB97M-V's).", "of_which_eV": {"spin–orbit": 0.14}}, "the_ion's_relaxation_from_the_neutral's_structure_in_ωB97M-V_eV": -0.3, "the_extra_electron's_orbital_in_the_relaxed_anion_in_ωB97M-V": {"percent_on": {"Ta 5d": 90, "Ta 6s": 6}, "rms_radius_Å": 1.5, "note": "One of the two states is a broken-symmetry singlet, which can make this orbital too local.", "without_that_electron_it_is_a": "singlet"}}, "breaking": {"a_threshold_is": "The least energy that an electron has to bring, for two parts at rest in their lowest forms. An ion can appear later than that, since no barrier or rate of breaking is calculated, and attachment happens only at the molecule's resonances, which aren't calculated either. A negative threshold means that the step gives out energy. To break a bond into neutrals or an ion pair, an electron usually has to excite the molecule first, which can take several eV more than the energy given. Only the breaks that are listed were calculated, and another, such as one within a ligand or the loss of H2 or HX, may need less.", "breaks": [{"parts": [{"species": "Ta(NEtMe)", "name": "(ethylmethylamido)tantalum", "spins": {"Ta(NEtMe)": "triplet", "Ta(NEtMe)⁺": "quartet", "Ta(NEtMe)⁻": "quartet"}, "in_ωB97M-V_eV": {"adiabatic ionisation energy, to Ta(NEtMe)⁺ (rearranged)": 6.56, "adiabatic electron affinity": 0.17}, "notes": ["Ta(NEtMe)⁺ has 1 new Ta–C contact at a bonding distance (2.58 Å) and 1 new Ta–H contact at a bonding distance (2.28 Å)."]}, {"species": "NtBu", "name": "tert-butylnitrene", "spins": {"NtBu": "triplet", "NtBu⁺": "doublet", "NtBu⁻": "doublet"}, "in_ωB97M-V_eV": {"adiabatic ionisation energy, to NtBu⁺ (rearranged)": 6.0, "adiabatic electron affinity": 0.28}, "notes": ["NtBu⁺ has 1 stretched or broken C–C bond (2.60 Å) and 1 new C–N contact at a bonding distance (1.42 Å)."]}], "thresholds": [{"bond dissociation energy at 0 K": "Ta(NtBu)(NEtMe) → Ta(NEtMe) + NtBu", "eV": {"ωB97M-V": 5.8, "PBE0-D3(BJ)": 5.83, "r²SCAN-D4": 5.79, "B2GP-PLYP-D3(BJ)": 6.32}, "agreement": "They agree on its sign, and span 0.53 eV (9% of ωB97M-V's).", "of_which_eV": {"zero-point": -0.11, "spin–orbit": -0.16}}, {"dissociative ionisation": "e⁻ + Ta(NtBu)(NEtMe) → Ta(NEtMe)⁺ (rearranged) + NtBu + 2 e⁻", "eV": {"ωB97M-V": 12.36, "PBE0-D3(BJ)": 12.05, "r²SCAN-D4": 12.04, "B2GP-PLYP-D3(BJ)": 12.71}, "agreement": "They agree on its sign, and span 0.67 eV (5% of ωB97M-V's).", "of_which_eV": {"zero-point": -0.1, "spin–orbit": 0.09}, "dissociation_energy_of_Ta(NtBu)(NEtMe)⁺_into_these_in_ωB97M-V_eV": 6.5}, {"dissociative ionisation": "e⁻ + Ta(NtBu)(NEtMe) → Ta(NEtMe) + NtBu⁺ (rearranged) + 2 e⁻", "eV": {"ωB97M-V": 11.81, "PBE0-D3(BJ)": 11.75, "r²SCAN-D4": 11.69, "B2GP-PLYP-D3(BJ)": 12.32}, "agreement": "They agree on its sign, and span 0.63 eV (5% of ωB97M-V's).", "of_which_eV": {"zero-point": -0.11, "spin–orbit": -0.16}, "dissociation_energy_of_Ta(NtBu)(NEtMe)⁺_into_these_in_ωB97M-V_eV": 5.94}, {"dissociative attachment": "e⁻ + Ta(NtBu)(NEtMe) → Ta(NEtMe)⁻ + NtBu", "eV": {"ωB97M-V": 5.63, "PBE0-D3(BJ)": 5.55, "r²SCAN-D4": 5.57, "B2GP-PLYP-D3(BJ)": 6.22}, "agreement": "They agree on its sign, and span 0.67 eV (12% of ωB97M-V's).", "of_which_eV": {"zero-point": -0.15, "spin–orbit": 0.08}, "dissociation_energy_of_Ta(NtBu)(NEtMe)⁻_into_these_in_ωB97M-V_eV": 6.33}, {"dissociative attachment": "e⁻ + Ta(NtBu)(NEtMe) → Ta(NEtMe) + NtBu⁻", "eV": {"ωB97M-V": 5.52, "PBE0-D3(BJ)": 5.63, "r²SCAN-D4": 5.5, "B2GP-PLYP-D3(BJ)": 6.07}, "agreement": "They agree on its sign, and span 0.57 eV (10% of ωB97M-V's).", "of_which_eV": {"zero-point": -0.19, "spin–orbit": -0.16}, "dissociation_energy_of_Ta(NtBu)(NEtMe)⁻_into_these_in_ωB97M-V_eV": 6.22}, {"ion pair": "e⁻ + Ta(NtBu)(NEtMe) → Ta(NEtMe)⁻ + NtBu⁺ (rearranged) + e⁻", "eV": {"ωB97M-V": 11.63, "PBE0-D3(BJ)": 11.48, "r²SCAN-D4": 11.47, "B2GP-PLYP-D3(BJ)": 12.23}, "agreement": "They agree on its sign, and span 0.76 eV (7% of ωB97M-V's).", "of_which_eV": {"zero-point": -0.15, "spin–orbit": 0.08}}]}, {"parts": [{"species": "Ta(NtBu)", "name": "(tert-butylimido)tantalum", "spins": {"Ta(NtBu)": "doublet", "Ta(NtBu)⁺": "singlet", "Ta(NtBu)⁻": "triplet"}, "in_ωB97M-V_eV": {"adiabatic ionisation energy": 6.89, "adiabatic electron affinity": 0.41}}, {"species": "NEtMe", "name": "ethylmethylaminyl radical", "spins": {"NEtMe": "doublet", "NEtMe⁺": "singlet", "NEtMe⁻": "singlet"}, "in_ωB97M-V_eV": {"adiabatic ionisation energy, to NEtMe⁺ (rearranged)": 5.19, "adiabatic electron affinity": 0.57}, "notes": ["NEtMe⁺ has 1 stretched or broken C–H bond (1.97 Å) and 1 new N–H contact at a bonding distance (1.02 Å).", "In the search's def2-SVP, the lowest form with the neutral's bonds is a triplet 3.6 eV higher, which may not be a minimum."]}], "thresholds": [{"bond dissociation energy at 0 K": "Ta(NtBu)(NEtMe) → Ta(NtBu) + NEtMe", "eV": {"ωB97M-V": 3.66, "PBE0-D3(BJ)": 3.68, "r²SCAN-D4": 3.74, "B2GP-PLYP-D3(BJ)": 3.86}, "agreement": "They agree on its sign, and span 0.20 eV (5% of ωB97M-V's).", "of_which_eV": {"zero-point": -0.12, "spin–orbit": -0.08}}, {"dissociative ionisation": "e⁻ + Ta(NtBu)(NEtMe) → Ta(NtBu)⁺ + NEtMe + 2 e⁻", "eV": {"ωB97M-V": 10.54, "PBE0-D3(BJ)": 10.42, "r²SCAN-D4": 10.38, "B2GP-PLYP-D3(BJ)": 10.63}, "agreement": "They agree on its sign, and span 0.25 eV (2% of ωB97M-V's).", "of_which_eV": {"zero-point": -0.11, "spin–orbit": 0.05}, "dissociation_energy_of_Ta(NtBu)(NEtMe)⁺_into_these_in_ωB97M-V_eV": 4.68}, {"dissociative ionisation": "e⁻ + Ta(NtBu)(NEtMe) → Ta(NtBu) + NEtMe⁺ (rearranged) + 2 e⁻", "eV": {"ωB97M-V": 8.85, "PBE0-D3(BJ)": 8.96, "r²SCAN-D4": 9.11, "B2GP-PLYP-D3(BJ)": 9.03}, "agreement": "They agree on its sign, and span 0.26 eV (3% of ωB97M-V's).", "of_which_eV": {"zero-point": 0.01, "spin–orbit": -0.08}, "dissociation_energy_of_Ta(NtBu)(NEtMe)⁺_into_these_in_ωB97M-V_eV": 2.98}, {"dissociative attachment": "e⁻ + Ta(NtBu)(NEtMe) → Ta(NtBu)⁻ + NEtMe", "eV": {"ωB97M-V": 3.25, "PBE0-D3(BJ)": 3.13, "r²SCAN-D4": 3.12, "B2GP-PLYP-D3(BJ)": 3.63}, "agreement": "They agree on its sign, and span 0.51 eV (16% of ωB97M-V's).", "of_which_eV": {"zero-point": -0.16, "spin–orbit": 0.07}, "dissociation_energy_of_Ta(NtBu)(NEtMe)⁻_into_these_in_ωB97M-V_eV": 3.95}, {"dissociative attachment": "e⁻ + Ta(NtBu)(NEtMe) → Ta(NtBu) + NEtMe⁻", "eV": {"ωB97M-V": 3.09, "PBE0-D3(BJ)": 3.19, "r²SCAN-D4": 3.24, "B2GP-PLYP-D3(BJ)": 3.29}, "agreement": "They agree on its sign, and span 0.20 eV (6% of ωB97M-V's).", "of_which_eV": {"zero-point": -0.2, "spin–orbit": -0.08}, "dissociation_energy_of_Ta(NtBu)(NEtMe)⁻_into_these_in_ωB97M-V_eV": 3.79}, {"ion pair": "e⁻ + Ta(NtBu)(NEtMe) → Ta(NtBu)⁻ + NEtMe⁺ (rearranged) + e⁻", "eV": {"ωB97M-V": 8.44, "PBE0-D3(BJ)": 8.41, "r²SCAN-D4": 8.48, "B2GP-PLYP-D3(BJ)": 8.81}, "agreement": "They agree on its sign, and span 0.40 eV (5% of ωB97M-V's).", "of_which_eV": {"zero-point": -0.03, "spin–orbit": 0.07}}]}], "notes": ["In ωB97M-V the lowest dissociative ionisation here is e⁻ + Ta(NtBu)(NEtMe) → Ta(NtBu) + NEtMe⁺ (rearranged) + 2 e⁻, at 8.85 eV. It's the lowest in the other methods too.", "Of the thresholds given, the lowest whose ion keeps its own bonds is e⁻ + Ta(NtBu)(NEtMe) → Ta(NtBu)⁺ + NEtMe + 2 e⁻, at 10.54 eV.", "In ωB97M-V the lowest dissociative attachment here is e⁻ + Ta(NtBu)(NEtMe) → Ta(NtBu) + NEtMe⁻, at 3.09 eV. Another is lower in PBE0-D3(BJ) and r²SCAN-D4."]}, "structures": [{"species": "Ta(NtBu)(NEtMe)", "spin": "singlet", "⟨S²⟩_in_ωB97M-V": 0.04, "spins_relaxed": ["singlet", "triplet"], "electronic_energies_of_other_low_spins_over_this_one_eV": {"triplet": {"ωB97M-V": 0.5, "PBE0-D3(BJ)": 0.34, "r²SCAN-D4": 0.26, "B2GP-PLYP-D3(BJ)": 0.57}}, "in_ωB97X-D3(BJ)": {"parts": [{"part": "Ta", "count": 1, "Hirshfeld_charge_e": 0.28}, {"part": "NtBu", "count": 1, "distances_Å": {"Ta–N": 1.743}, "Hirshfeld_charge_e": -0.25}, {"part": "NEtMe", "count": 1, "distances_Å": {"Ta–N": 1.941}, "Hirshfeld_charge_e": -0.03}], "angles_degrees": {"N–Ta–N": [107]}, "zero_point_energy_eV": 6.476, "atoms_Å": "Ta 0.000 0.000 0.000; C 3.992 0.260 0.517; C 2.802 0.226 1.487; C 2.896 -1.007 2.397; C 2.769 1.510 2.329; N 1.581 0.143 0.722; H 4.006 -0.650 -0.101; H 4.944 0.325 1.069; H 3.914 1.131 -0.152; H 3.826 -0.987 2.988; H 2.882 -1.928 1.794; H 2.043 -1.038 3.092; H 1.909 1.497 3.017; H 3.691 1.610 2.925; H 2.673 2.392 1.678; C -1.174 -1.778 3.414; C -1.156 -0.344 2.888; N -1.274 -0.263 1.440; C -2.615 -0.476 0.904; H -0.341 -2.352 2.979; H -2.113 -2.295 3.162; H -1.071 -1.789 4.511; H -0.212 0.143 3.170; H -1.971 0.243 3.352; H -3.325 0.285 1.271; H -3.009 -1.479 1.138; H -2.607 -0.395 -0.204"}}, {"species": "Ta(NtBu)(NEtMe)⁺", "spin": "doublet", "⟨S²⟩_in_ωB97M-V": 0.76, "starts_relaxed": {"by the learned potential": 32, "by DFT": 3}, "in_ωB97X-D3(BJ)": {"parts": [{"part": "Ta", "count": 1, "Hirshfeld_charge_e": 0.77, "Hirshfeld_spin": 0.99}, {"part": "NtBu", "count": 1, "distances_Å": {"Ta–N": 1.729}, "Hirshfeld_charge_e": -0.07, "Hirshfeld_spin": -0.02}, {"part": "NEtMe", "count": 1, "distances_Å": {"Ta–N": 1.902}, "Hirshfeld_charge_e": 0.29, "Hirshfeld_spin": 0.03}], "angles_degrees": {"N–Ta–N": [102]}, "zero_point_energy_eV": 6.511, "atoms_Å": "Ta 0.000 0.000 0.000; C 3.259 -2.217 0.454; C 2.781 -1.365 -0.729; C 2.550 -2.237 -1.969; C 3.779 -0.238 -1.024; N 1.512 -0.760 -0.357; H 4.221 -2.693 0.210; H 3.402 -1.596 1.352; H 2.532 -3.011 0.683; H 3.493 -2.720 -2.269; H 1.810 -3.025 -1.760; H 2.190 -1.634 -2.816; H 3.432 0.389 -1.859; H 4.756 -0.663 -1.298; H 3.918 0.403 -0.140; C -2.234 1.401 -0.054; C -1.631 1.684 -1.437; N -0.355 0.973 -1.596; C 0.309 1.168 -2.875; H -3.189 1.925 0.083; H -2.481 0.325 0.093; H -1.590 1.771 0.776; H -1.471 2.769 -1.551; H -2.339 1.361 -2.218; H 0.534 2.235 -3.030; H -0.337 0.821 -3.698; H 1.244 0.597 -2.889"}}, {"species": "Ta(NtBu)(NEtMe)⁻", "spin": "doublet", "⟨S²⟩_in_ωB97M-V": 0.76, "spins_relaxed": ["doublet", "quartet"], "starts_relaxed": {"by the learned potential": 64, "by DFT": 6}, "in_ωB97X-D3(BJ)": {"parts": [{"part": "Ta", "count": 1, "Hirshfeld_charge_e": -0.06, "Hirshfeld_spin": 0.99}, {"part": "NtBu", "count": 1, "distances_Å": {"Ta–N": 1.801}, "Hirshfeld_charge_e": -0.57, "Hirshfeld_spin": -0.01}, {"part": "NEtMe", "count": 1, "distances_Å": {"Ta–N": 2.06}, "Hirshfeld_charge_e": -0.36, "Hirshfeld_spin": 0.03}], "angles_degrees": {"N–Ta–N": [135]}, "zero_point_energy_eV": 6.401, "atoms_Å": "Ta 0.000 0.000 0.000; C 4.149 0.035 -0.127; C 3.059 -0.480 0.834; C 3.195 -2.009 0.974; C 3.254 0.174 2.215; N 1.768 -0.143 0.315; H 4.010 -0.420 -1.121; H 5.166 -0.202 0.238; H 4.053 1.126 -0.242; H 4.196 -2.302 1.342; H 3.019 -2.486 -0.003; H 2.436 -2.390 1.677; H 2.484 -0.193 2.913; H 4.252 -0.044 2.638; H 3.132 1.265 2.127; C -0.641 -2.270 2.517; C -1.935 -1.701 1.945; N -1.702 -0.771 0.868; C -2.944 -0.253 0.326; H 0.005 -1.462 2.895; H -0.074 -2.800 1.735; H -0.852 -2.973 3.342; H -2.510 -1.211 2.764; H -2.577 -2.542 1.596; H -3.546 0.287 1.088; H -3.584 -1.055 -0.101; H -2.743 0.466 -0.492"}}], "notes_on_the_results": {"doubts": ["In the reference determinant of B2GP-PLYP-D3(BJ), Ta(NEtMe) is a mixture of spins (⟨S²⟩ is 2.19, against 2.00 for a pure triplet), which makes B2GP-PLYP-D3(BJ) less sure.", "The doublet of Ta(NEtMe)⁺ lies too close to its quartet to be sure of its spin.", "The methods disagree on the spin of Ta(NtBu)⁺: the triplet is lower in PBE0-D3(BJ) and r²SCAN-D4, by up to 0.06 eV. The relaxed Ta(NtBu)⁺ is taken as the singlet in every method.", "In ωB97M-V, Ta(NtBu)⁺ is a mixture of spins (⟨S²⟩ is 0.63, against 0.00 for a pure singlet), and no energy is corrected for that.", "In the reference determinant of B2GP-PLYP-D3(BJ), Ta(NtBu)⁻ is a mixture of spins (⟨S²⟩ is 2.39, against 2.00 for a pure triplet), which makes B2GP-PLYP-D3(BJ) less sure.", "In ωB97M-V, Ta(NtBu)(NEtMe) at the anion's structure is a mixture of spins (⟨S²⟩ is 0.48, against 0.00 for a pure singlet), and no energy is corrected for that."]}, "run_times": ["ωB97X-D3(BJ) relaxations of a neutral species, with its vibrations, and its single points in four functionals and with spin–orbit coupling, and its ions at that structure, its Hartree–Fock orbitals and its dipole in small fields, in PySCF (27 atoms): 4,978 s on 16 vCPUs (AMD EPYC).", "search over the ions' shapes, conformers and spins, with the learned potential OrbMol-v2, 5 runs (12 to 27 atoms): 40 to 261 s each on 4 vCPUs (AMD EPYC).", "ωB97X-D3(BJ) relaxations of a cation, with its vibrations, and its single points in four functionals and with spin–orbit coupling, in PySCF (27 atoms): 1,951 s on 16 vCPUs (AMD EPYC).", "ωB97X-D3(BJ) relaxations of an anion, with its vibrations, and its single points in four functionals and with spin–orbit coupling, in PySCF (27 atoms): 3,971 s on 16 vCPUs (AMD EPYC).", "search over shapes, conformers and spins, with the learned potential OrbMol-v2, 3 runs (13 to 15 atoms): 24 to 44 s each on 4 vCPUs (AMD EPYC).", "ωB97X-D3(BJ) relaxations of a neutral species, with its vibrations, and its single points in four functionals and with spin–orbit coupling, and its ions at that structure, its Hartree–Fock orbitals and its dipole in small fields, in PySCF, 2 runs (13 to 15 atoms): 1,740 to 1,863 s each on 8 vCPUs (AMD EPYC, Intel Xeon).", "ωB97X-D3(BJ) relaxations of a cation, with its vibrations, and its single points in four functionals and with spin–orbit coupling, in PySCF, 2 runs (13 to 15 atoms): 1,003 to 1,074 s each on 8 vCPUs (AMD EPYC).", "ωB97X-D3(BJ) relaxations of an anion, with its vibrations, and its single points in four functionals and with spin–orbit coupling, in PySCF, 2 runs (13 to 15 atoms): 1,091 to 1,563 s each on 8 vCPUs (AMD EPYC).", "ωB97X-D3(BJ) relaxations of a neutral species, with its vibrations, and its single points in four functionals and with spin–orbit coupling, and its ions at that structure, its Hartree–Fock orbitals and its dipole in small fields, in PySCF, 2 runs (12 to 14 atoms): 732 to 809 s each on 4 vCPUs (AMD EPYC).", "ωB97X-D3(BJ) relaxations of a cation, with its vibrations, and its single points in four functionals and with spin–orbit coupling, in PySCF, 2 runs (12 to 14 atoms): 528 to 588 s each on 4 vCPUs (AMD EPYC).", "ωB97X-D3(BJ) relaxations of an anion, with its vibrations, and its single points in four functionals and with spin–orbit coupling, in PySCF, 2 runs (12 to 14 atoms): 595 to 656 s each on 4 vCPUs (AMD EPYC).", "a repeat of two charges' ωB97M-V single points, for the orbital between them, in PySCF, 3 runs (27 atoms): 121 to 392 s each on 16 vCPUs (AMD EPYC)."]}